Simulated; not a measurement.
{"formula": "CsCrVI6", "space_group": "P312", "property": "Bader charges", "method": {"name": "r²SCAN+U+rVV10 (U = 1 eV on Cr and 1 eV on V), with Bader's analysis of the density", "program": "our DFT code", "known_error": "In our tests on over 100 crystals, our DFT code's and VASP's mean charges of an element differed by 0.01 e in the median, and by about 0.3 e at most, in perchlorates, where our DFT code's match a calculation with all the electrons."}, "notes": ["A Bader charge is not an oxidation state: in a salt it's usually smaller, and in an alloy it also counts how the atoms share the space.", "Our own script averages the atoms' charges, and gives any maximum of the density on a bond between two like atoms of a non-metal or metalloid to those atoms.", "The values leave out spin–orbit coupling.", "The remaining notes are on the crystal's structure and ground state.", "In our tests on five chlorides and bromides, the gap in r²SCAN with a U was up to 1.5 eV too narrow.", "r²SCAN+U+rVV10 can choose the wrong magnetic order, or give one to a crystal that really has none."], "caution": "The crystal's structure or ground state is in some doubt; see the notes after the results.", "values": {"mean_charges_e": {"Cs": 0.85, "Cr": 1.27, "V": 1.24, "I": -0.56}, "mean_basin_volumes_Å3": {"Cs": 40.4, "Cr": 11.8, "V": 13.1, "I": 46.7}}, "structure": {"cell": {"a": 7.176, "c": 8.693}, "sites": [["Cs", "1a", 0, 0, 0], ["Cr", "1d", "1/3", "2/3", 0.5], ["V", "1f", "2/3", "1/3", 0.5], ["I", "6l", 0.0087, 0.3635, 0.6825]], "relaxed_in": "r²SCAN+U+rVV10 (U = 1 eV on Cr and 1 eV on V)", "starting_structure": "a calculated one from the Alexandria database"}, "ground_state": {"method": "r²SCAN+U+rVV10", "program": "our DFT code", "energy_above_hull_meV_per_atom": 66, "magnetic_order": "ferromagnetic", "kind_of_order_is_decided_in_this_method": false}, "notes_on_the_results": {"notes": ["The basins leave out 11% of the cell, where the density is under 0.001 electrons per bohr³.", "The remaining notes are on the crystal's structure and ground state.", "The magnetic order is undecided, since the lowest states are too close to rank with confidence."]}, "run_times": {"this_property": ["Our DFT code, r²SCAN+U+rVV10 single point with Bader charges (9 atoms, 150 k-points, spin-polarised): 1.8 min on 16 vCPUs (Intel Xeon)."]}}